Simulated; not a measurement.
{"formula": "PdV4Te8", "space_group": "R-3m", "property": "magnetocrystalline anisotropy and orbital moments", "method": {"name": "r²SCAN with spin–orbit coupling, in the projected form, by second variation, summed by tetrahedra, without the spins' canting", "program": "dft", "known_error": "On 20 ferromagnetic metals in our tests, given their measured structures and orders, it had the measured easy direction for 16 and the anisotropy constant within a factor of two for 10, but another order can reverse its sign. r²SCAN has no unique form for spins that can tilt. On 60 random magnets with small cells, in the DFT code but with smearing, older PAW data and coarser k-meshes, the spin–orbit part in its multicollinear form, which we trust less, differed from the projected form's by a median of 21%, and had the other sign for 6."}, "notes": ["In the calculated order, spins are opposed in all of the V1–V2 pairs at 3.69 Å and in none of the V2–V2 pairs at 3.69 Å. An element's sites are numbered as they come in the structure. The real crystal's pattern can be another.", "The anisotropy is for 0 K, and includes the dipolar energy. We haven't tested the orbital moments against measurements.", "The remaining notes are on the crystal's structure and ground state.", "r²SCAN+rVV10 can give a metal moments that are too large, or that the real one lacks, and can choose the wrong order."], "caution": "The crystal's structure or ground state is in some doubt; see the notes after the results.", "values": {"anisotropy_constant_MJ_per_m3": -1.47, "anisotropy_energy_meV_per_magnetic_atom": -0.76, "easy_plane_at_right_angles_to": "c", "direction_is_clear_of_the_k_point_error": true, "spin_magnetisation_T": 0.05, "orbital_moments_μB": {"spins along c": {"Pd": 0.055, "V1": -0.082, "V2": -0.024, "Te1": 0.015}, "spins along a": {"Pd": 0.048, "V1": -0.042, "V2": -0.022, "Te1": 0.022}}}, "structure": {"cell": {"a": 7.385, "c": 21.031}, "sites": [["Pd", "3a", 0, 0, 0], ["V", "3b", 0, 0, 0.5], ["V", "9d", 0.5, 0, 0.5], ["Te", "6c", 0, 0, 0.2477], ["Te", "18h", 0.1648, 0.8352, 0.0845]], "relaxed_in": "r²SCAN+rVV10", "starting_structure": "a calculated one from the Alexandria database"}, "ground_state": {"method": "r²SCAN+rVV10", "program": "dft", "energy_above_hull_meV_per_atom": 146, "magnetic_order": "ferrimagnetic", "kind_of_order_is_decided_in_this_method": false}, "notes_on_the_results": {"notes": ["Spin–orbit coupling is added to the collinear state by second variation. In r²SCAN the spin moments within atomic spheres are Pd −0.40, V1 −2.39, V2 1.69, Te1 −0.16, Te2 −0.07 μB. The magnetic atoms are taken to be those of V1 and V2.", "The spins lie in the plane at right angles to c. Along c they cost 0.76 meV per magnetic atom more, so K = −1.47 MJ/m³, to within about 0.12 from the k-points and how they are summed.", "In meV per magnetic atom, the energy along a less that along c is made of −0.64 from spin–orbit coupling in second variation with smearing, −0.12 from removing the smearing and +0.00 from the dipolar fields between the atoms (without a sample's shape). Half the change in each element's spin–orbit energy is Pd −0.08, V +0.08, Te −0.49. That splits what two elements cause together equally between them, and would add up to the first part if second order were exact.", "Orbital moments are means over a site's atoms, projected on orthogonalised (Löwdin) atomic orbitals, in second variation, and positive where parallel to the atom's spin.", "The anisotropy field 2|K|/M would be 73.1 T, but no field, magnetic hardness or energy product is given as a value where μ₀M is under 0.2 T.", "The dipolar part is summed over the spin density of the run without spin–orbit coupling. It leaves out each atom's field on itself, taking an atom to be all the points that lie nearest to it.", "In its projected form, r²SCAN sees the spin density only along the direction that is being tested, so a tilt of the spins away from that direction has no exchange field. Symmetry lets the spins cant when they lie along some of these directions. The projected form leaves out the energy of that canting, which can exceed the whole anisotropy, and reverse its sign.", "The finest k-mesh has 3,375 points. The directions' energies are summed on it by tetrahedra, which have no smearing but converge more slowly with the k-mesh. The density, the spin and orbital moments and the elements' shares have a Gaussian smearing of 0.1 eV. The PAW data and the cutoff, of 429 eV, are the defaults of the DFT code.", "The remaining notes are on the crystal's structure and ground state.", "The magnetic order is undecided, since the lowest states are too close to rank with confidence.", "The V ions lie on a symmetry axis and, by a rough count from the net moment, may have their d level partly filled, and no run started from a Jahn–Teller distortion that alternates from ion to ion. So r²SCAN+rVV10 could have missed a gap that needs such a distortion, or an order of the orbitals or charges."]}, "run_times": {"this_property": ["r²SCAN single point (13 atoms, 5×5×5 k-mesh, spin-polarised): 28 s on 4 vCPUs (Intel Xeon).", "NumPy and SciPy, dipolar sum over the spin density: 9 s on 4 vCPUs (Intel Xeon).", "r²SCAN single point with force-theorem magnetic anisotropy, continued from the converged state, 2 runs (13 atoms, 5×5×5 k-mesh, spin-polarised): 3.0 min (10×10×10 k-mesh for the non-self-consistent bands) and 6.5 min (15×15×15 k-mesh for the non-self-consistent bands) on 4 vCPUs (Intel Xeon).", "Together these used 41 vCPU-minutes."]}}